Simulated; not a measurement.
{"formula": "Ag3RuF8", "space_group": "C222", "property": "lattice thermal conductivity", "of": {"temperature_K": 300}, "method": {"name": "harmonic phonons by finite displacements in r²SCAN", "program": "Our DFT code for the forces and phonopy 4.13 for the interpolation, with our own scripts for the force constants and sums", "known_error": "In our tests of r²SCAN, 11 of 136 crystals with a measured structure had an imaginary mode, and in 7 crystals whose lowest mode was at 20i to 73i cm⁻¹, VASP's lay within 9 cm⁻¹ of it."}, "notes": ["The electrons are smeared by 0.15 eV, which weakens any anomaly that comes from the Fermi surface.", "The k-points can move a metal's low modes far: in our tests a denser mesh raised one by half in one metal, and made a large imaginary one real in another.", "The spectrum is that of this magnetic state, and weak moments that the real metal lacks could hide an instability.", "Wavevectors q are in the reciprocal axes of the conventional cell. After ≡ comes the shortest equivalent one.", "The remaining notes are on the crystal's structure and ground state.", "Without a U, r²SCAN can turn an insulating oxide or halide with moments into a metal.", "r²SCAN can give a metal moments that are too large, or that the real one lacks, and can choose the wrong order."], "caution": "The crystal's structure or ground state is in some doubt; see the notes after the results.", "structure": {"cell": {"a": 5.62, "b": 10.863, "c": 7.105}, "sites": [["Ag", "2a", 0, 0, 0], ["Ag", "4k", 0.25, 0.25, 0.7648], ["Ru", "2d", 0, 0, 0.5], ["F", "4g", 0, 0.1938, 0], ["F", "4h", 0, 0.1752, 0.5], ["F", "8l", 0.2317, 0.0069, 0.6939]], "relaxed_in": "r²SCAN", "starting_structure": "a calculated one from the Alexandria database"}, "values": {"conductivity_W_per_m_K": null}, "ground_state": {"method": "r²SCAN", "program": "our DFT code", "energy_above_hull_meV_per_atom": 80, "magnetic_order": "antiferromagnetic"}, "notes_on_the_results": {"notes": ["No conductivity was calculated, since the Boltzmann equation needs every phonon to be real.", "There are imaginary modes at 3 of the 6 wavevectors that were calculated. The lowest calculated mode is 20i cm⁻¹ at the zone-boundary point q = (1, 0, 0) ≡ (0, 1, 0). It has 70% of its kinetic energy on Ag and 29% on F. So in r²SCAN the crystal would distort at 0 K, but that functional can invent such a mode in a magnetic metal. In our test it gave a stable ferromagnet (hcp Co) a mode of about 250i cm⁻¹ in two codes, where PBEsol has a real one at 266 cm⁻¹.", "The remaining notes are on the crystal's structure and ground state.", "The ground state leaves out spin–orbit coupling, which is strong on Ru, and can change or remove the moments, and with them the order and any gap."]}, "run_times": {"this_property": ["Our DFT code, r²SCAN single point, 104 runs (spin-polarised): from 69 s (24 atoms, 128 k-points) to 5.7 min (24 atoms, 336 k-points) on 16 vCPUs (AMD EPYC), summing to 6.2 h.", "Our DFT code, r²SCAN single point, 48 runs (48 atoms, 168 k-points, spin-polarised): 3.7 to 7.9 min each on 32 vCPUs (AMD EPYC), summing to 4.8 h.", "phonopy, phonon spectrum and thermal properties from given force constants (12 atoms): 2 s on 4 vCPUs (AMD EPYC).", "phonopy, phonon density of states from given force constants (12 atoms): 2 s on 4 vCPUs (AMD EPYC).", "Together these used 252 vCPU-hours."]}}